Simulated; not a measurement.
{"formula": "CuZnGe2O6", "space_group": "C2/c", "property": "band gap", "method": {"name": "HSE06, without phonons or spin–orbit coupling", "program": "dft", "known_error": "In our tests on nine magnetic oxides of copper, HSE06's gap was always wider than the measured one, by 1.4 eV on average."}, "notes": ["HSE06's band edges were sought on its k-mesh, at points where the ground state's bands lie at or near their edges, and where its own levels pointed to a narrower gap. So a place that symmetry doesn't fix is usually taken from those bands, and is only rough.", "Excitations within a partly filled d shell can absorb light far below this gap.", "Coordinates of k are in the reciprocal axes of the conventional cell.", "The remaining notes are on the crystal's structure and ground state.", "r²SCAN can choose the wrong magnetic order, or give one to a crystal that really has none."], "structure": {"cell": {"a": 9.796, "b": 9.076, "c": 5.167, "beta": 104.24}, "sites": [["Cu", "4e", 0, 0.267, 0.25], ["Zn", "4e", 0, 0.9072, 0.25], ["Ge", "8f", 0.199, 0.4073, 0.7714], ["O", "8f", 0.1173, 0.0897, 0.1347], ["O", "8f", 0.1156, 0.2543, 0.6049], ["O", "8f", 0.14, 0.434, 1.0692]], "relaxed_in": "r²SCAN", "starting_structure": "a calculated one from the Alexandria database"}, "values": {"band_gap_eV": 3.67, "gap_type": "indirect", "valence_top_at": "zone-boundary point k = (1, 0, 0)", "conduction_bottom_at": "Γ", "least_direct_gap_eV": 3.92, "least_direct_gap_at": "near k = (1.05, 0, −0.16)", "sizes_of_the_largest_moments_within_atomic_spheres_μB": {"Cu": 0.77}}, "ground_state": {"method": "r²SCAN", "program": "dft", "energy_above_hull_meV_per_atom": 54, "band_gap_eV": 1.16, "magnetic_order": "antiferromagnetic"}, "run_times": {"this_property": ["HSE06 single point with band energies (20 atoms, 36 k-points, bands at 7 k-points, spin-polarised): 85 s on 16 vCPUs (AMD EPYC)."]}}